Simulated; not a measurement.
{"formula": "Cs2Ac2PaS6", "space_group": "C2/m", "property": "refractive index and optical absorption", "method": {"name": "r²SCAN+rVV10 by independent particles, moved to HSE06's gap, without excitons, local fields, phonons or spin–orbit coupling", "program": "dft", "known_error": "We have no test on magnets, and in our tests on 54 other crystals with direct gaps over 1.2 eV, it missed the refractive index measured below the gap by 3% on average."}, "notes": ["Spin–orbit coupling, which is left out, splits a partly filled f shell, and may change the gap and this spectrum markedly.", "The onsets share the error of HSE06's gap. We have no test on such magnets, and in our tests on four magnetic dioxides of actinides HSE06 missed the measured gap by 0.3 eV on average.", "Coordinates of k are in the reciprocal axes of the conventional cell.", "The remaining notes are on the crystal's structure and ground state.", "Few compounds of Pa have been made, so a missing competing phase is likelier than usual.", "A partly filled 5f shell has several states in r²SCAN, and a calculation can end in one that is up to 0.1 eV per atom above the lowest, with another gap and another ranking of the magnetic orders.", "r²SCAN puts the filled 5f levels of protactinium too high and the empty ones too low, so the real gap may be much wider than r²SCAN's.", "With spin–orbit coupling a gap in r²SCAN+rVV10 is usually too narrow, so it needn't be nearer the real one than the gap without.", "r²SCAN+rVV10 can choose the wrong magnetic order, or give one to a crystal that really has none."], "caution": "Some of these results are doubtful; see the notes after them.", "structure": {"cell": {"a": 7.528, "b": 12.892, "c": 8.509, "beta": 107.23}, "sites": [["Cs", "4g", 0, 0.1706, 0], ["Ac", "4h", 0, 0.3347, 0.5], ["Pa", "2c", 0, 0, 0.5], ["S", "4i", 0.2434, 0, 0.3146], ["S", "8j", 0.2165, 0.1566, 0.6842]], "relaxed_in": "r²SCAN+rVV10", "starting_structure": "a calculated one from the Alexandria database"}, "values": {"refractive_index_at_long_wavelengths": 2.02, "electronic_permittivity": 4.08, "refractive_index_at_589_nm": 2.15, "refractive_index_at_589_nm_by_polarisation": {"perpendicular to the ab plane": 2.0, "along b": 2.21, "along a": 2.23}, "birefringence_at_long_wavelengths": 0.123, "birefringence_at_589_nm": 0.228, "abbe_number": null, "onset_of_direct_absorption_at_1_per_μm_eV": 2.22, "onset_above_band_gap_eV": 0.05, "onset_of_direct_absorption_at_10_per_μm_eV": 4.73, "direct_absorption_at_589_nm_per_μm": 0, "efficiency_of_an_ideal_solar_cell_0.5_μm_thick_by_direct_absorption_percent": 13.2}, "ground_state": {"method": "r²SCAN+rVV10", "program": "dft", "energy_above_hull_meV_per_atom": 53, "magnetic_order": "ferromagnetic", "kind_of_order_is_decided_in_this_method": false}, "notes_on_the_results": {"notes": ["Every transition is moved up by 1.30 eV, which makes the least direct gap 2.18 eV, as in HSE06. That is also its band gap, to within 0.02 eV.", "The transition across r²SCAN+rVV10's least direct gap, at the zone-boundary point k = (0, 1, 0), is weak: its Kane energy 2|p|²/m is 0.04 eV, as a mean over polarisations. The first transition at that point whose mean Kane energy is 1 eV or more lies 2.54 eV higher.", "Some polarisation reaches 1 per μm at 2.19 eV, and each has done so by 3.85 eV. But they don't all reach it at once until 4.57 eV.", "Up to 9 eV, the mean ε₂, smoothed by 0.1 eV, has 5 peaks, of which the lowest in energy and the most prominent are 0.66 at 2.3 eV, 4.1 at 5.2 eV, 4.6 at 6.7 eV and 5.7 at 8.5 eV.", "The mean index doesn't rise from 656 nm to 486, where it is 2.10 and 2.07, so it has no Abbe number.", "Sunlight (AM1.5G) offers 11.2 mA/cm² above the band gap of 2.17 eV, of which a film 500 nm thick on a mirror, with no reflection at its front, absorbs 7.7. With only the radiative loss of a perfect absorber with that gap, a film's efficiency would be 13.2%. That is as uncertain as the absorption near the edge.", "The shift exceeds the gap that it corrects, so the strength of the absorption near the edge is uncertain. Where that absorption is strong, the index is uncertain too, even at long wavelengths. In a magnet one shift for all transitions is crude, and those within an ion's own shell, which colour many such crystals, are missing. With Pa, spin–orbit coupling could lower the edge by anything from almost nothing to about 1.2 eV, and no value from this spectrum is corrected for that. If p, d or f levels of Pa form a band edge, spin–orbit coupling mixes them, which can brighten a weak or forbidden transition, though not one that parity forbids, and can shrink the spread between polarisations. r²SCAN+rVV10 misplaces the f levels of Pa, so the transitions from or to them are unreliable.", "The remaining notes are on the crystal's structure and ground state.", "The ground state's moments on protactinium are the spins alone, without the orbital moments that spin–orbit coupling brings. The real moments on protactinium, and their order, may be quite different, or they may vanish.", "The magnetic order is undecided, since the lowest states are too close to rank with confidence. The spins lie 7.5 Å or more apart and hardly couple, so they would be paramagnetic at all but the lowest temperatures."]}, "run_times": {"this_property": ["HSE06 single point with band energies, 2 runs (11 atoms, 3×3×3 k-mesh, bands at 6 k-points, spin-polarised): 8.3 to 9.0 min each on 32 vCPUs (Intel Xeon).", "PBEsol+U single point, 2 runs (11 atoms, 8 k-points, spin-polarised): 17 to 31 s each on 4 vCPUs (Intel Xeon).", "PBEsol+U search for the lowest filling of the orbitals (11 atoms, 8 k-points, spin-polarised, light settings): 94 s on 4 vCPUs (Intel Xeon).", "r²SCAN+rVV10 single point with independent-particle optics, 2 runs (11 atoms, 100 k-points, spin-polarised): 1.7 min (1 k-point for the optics, 55 empty bands) and 9.3 min (104 empty bands, k·p interpolation between the k-points) on 16 vCPUs (Intel Xeon).", "Together these used 12 vCPU-hours."]}}